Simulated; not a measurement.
{"formula": "La5Ni2Bi", "space_group": "I4/mcm", "property": "electric field gradients and quadrupole couplings", "method": {"name": "r²SCAN", "program": "our DFT code", "known_error": "These runs use our DFT code's usual PAW data, as the ground state did."}, "notes": ["Spin–orbit coupling is left out, which can move the gradients at and beside Bi. In our tests it moved some heavy elements' by next to nothing, and Bi's in Bi₂Se₃ by over half.", "The gradients are those of the magnetic state, whose order, uneven filling of the orbitals or slight distortion can give a site a gradient or an asymmetry that the structure's symmetry forbids. Where it makes a site's atoms differ, the largest is given. An NQR line leaves out the hyperfine field of that order, which would split it."], "caution": "Some of these results are doubtful; see the notes after them.", "values": {"sites": {"La1": {"Vzz_1e21_V_per_m2": null}, "La2": {"Vzz_1e21_V_per_m2": 5.46, "asymmetry": 0.31, "isotope": "139La", "quadrupole_coupling_size_MHz": 27.2, "highest_NQR_line_MHz": 5.78}, "Ni": {"Vzz_1e21_V_per_m2": 1.1, "asymmetry": 0.88, "isotope": "61Ni", "quadrupole_coupling_size_MHz": 4.32, "highest_NQR_line_MHz": 2.42}, "Bi": {"Vzz_1e21_V_per_m2": -2.64, "asymmetry": 0.0, "Vzz_axis": "along c (towards a neighbouring La)", "isotope": "209Bi", "quadrupole_coupling_size_MHz": 26.9, "highest_NQR_line_MHz": 4.49}}}, "structure": {"cell": {"a": 8.149, "c": 13.975}, "sites": [["La", "4c", 0, 0, 0], ["La", "16l", 0.1527, 0.6527, 0.1337], ["Ni", "8h", 0.3599, 0.8599, 0], ["Bi", "4a", 0, 0, 0.25]], "relaxed_in": "r²SCAN", "starting_structure": "a calculated one from the Alexandria database"}, "ground_state": {"method": "r²SCAN", "program": "our DFT code", "energy_above_hull_meV_per_atom": 57, "magnetic_order": "ferromagnetic"}, "notes_on_the_results": {"notes": ["The gradients are for atoms at rest. Vzz is the tensor's principal value of largest size. A coupling is the size of eQVzz/h, for the isotope's tabulated quadrupole moment Q (Stone, IAEA, INDC(NDS)-0833, 2021, and for Bi arXiv:2503.19488). A site's number counts its element's sites in the structure's order.", "In 10²¹ V/m², Vzz comes out as +0.03 (asymmetry 0.00) at La1. That isn't given as a value, since it changes much with the k-points.", "By Löwdin's projections in our DFT code, Bi's p orbital along the axis of Vzz holds 1.25 electrons, and the two across it 1.26 each on average. These counts move charge from anions to cations, so they compare only between sites with like neighbours, and to about 0.03 electron. In our tests an imbalance of under 0.2 electron followed the gradient poorly.", "The gradient at Ni is less sure than the known error says. In our repeats of gradients over 0.3 × 10²¹ V/m² that passed our other checks, our DFT code's and VASP's sizes differed by over a quarter at 17 of 48 sites of Ni, against 4% of the sites of most other elements.", "At La2 and Ni, a coarser mesh of k-points may change the gradient by up to a quarter, or by 0.04 × 10²¹ V/m² where it is small.", "Where the asymmetry is near 1, Vzz's sign and axis say little.", "The remaining notes are on the crystal's structure and ground state.", "DFT often gives a metal weak moments that the real one lacks, so this one's may not be real."]}, "run_times": {"this_property": ["Our DFT code, r²SCAN single point with electric field gradients (16 atoms, 432 k-points, spin-polarised): 2.7 min on 16 vCPUs (Intel Xeon).", "Our DFT code, r²SCAN single point with electric field gradients on a coarser k-mesh as a check (16 atoms, 200 k-points, spin-polarised): 3.5 min on 4 vCPUs (Intel Xeon).", "Our DFT code, r²SCAN single point, 2 runs (16 atoms, 200 k-points, spin-polarised): 1.8 to 2.8 min each on 16 vCPUs (Intel Xeon).", "Together these used 2.2 vCPU-hours."]}}